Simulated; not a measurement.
{"formula": "Y3Fe2Ru4", "space_group": "P-1", "property": "magnetic ground state among collinear orders", "method": {"name": "r²SCAN", "program": "dft", "known_error": "On metals of V to Ni other than oxides and halides in our tests, it told rightly whether a magnet has a net moment or is an antiferromagnet in 82 of 96, made strong magnets' net moments 14% too large on average, and gave moments to 13 of 22 that have no magnetic order. Its competing phases and elements may have used any of our builds. Put on one zero, their energies agreed within 0.13 meV per atom in nine of ten, but about one magnetic run in fifty ended in another state."}, "notes": ["The moments are spins alone, and a site's is that within a sphere whose radius is about 0.4 of its atom's shortest bond.", "A label such as Y1 counts that element's sites, in the structure's order.", "Moments that are too large can reverse the polarisation's sign, as they do in iron.", "In our tests r²SCAN made most magnetic metals' net moments too large, a few by over half. A weak moment can be several times too large, and even a large one may not be real."], "caution": "Some of these results are doubtful; see the notes after them.", "structure": {"cell": {"a": 5.198, "b": 5.22, "c": 13.147, "alpha": 88.06, "beta": 88.52, "gamma": 61.43}, "sites": [["Y", "2i", 0.1655, 0.1684, 0.4587], ["Y", "2i", 0.1597, 0.1679, 0.21], ["Y", "2i", 0.5028, 0.5003, 0.874], ["Fe", "1a", 0, 0, 0], ["Fe", "1d", 0.5, 0, 0], ["Fe", "2i", 0.3418, 0.3324, 0.6661], ["Ru", "1c", 0, 0.5, 0], ["Ru", "1h", 0.5, 0.5, 0.5], ["Ru", "2i", 0.1567, 0.6704, 0.3317], ["Ru", "2i", 0.1765, 0.1623, 0.8372], ["Ru", "2i", 0.3386, 0.8321, 0.6669]], "relaxed_in": "r²SCAN", "starting_structure": "a calculated one from the Materials Project"}, "values": {"magnetic_order": "ferromagnetic", "kind_of_order_is_decided_in_this_method": true, "net_moment_μB_per_formula_unit": 6.01, "magnetisation_T": 0.45, "site_moments_μB": {"Y1": -0.16, "Y2": -0.21, "Y3": -0.25, "Fe1": 2.83, "Fe2": 2.92, "Fe3": 2.78, "Ru1": 0.74, "Ru2": 0.3, "Ru3": 0.33, "Ru4": 0.68, "Ru5": 0.38}, "spin_polarisation_at_fermi_level_percent": -15, "list_of_orders": [{"order": "parallel spins", "energy_meV_per_magnetic_atom": 0}, {"order": "spins opposed in none of the Fe1–Fe2 pairs at 2.60 Å, none at 4.59 Å, all of the Fe2–Fe3 pairs at 4.61 Å and none of the Fe3–Fe3 pairs at 5.17 Å", "energy_meV_per_magnetic_atom": 16.8}, {"order": "spins opposed in none of the Fe1–Fe2 pairs at 2.60 Å, none at 4.59 Å, half of the Fe2–Fe3 pairs at 4.61 Å and half of the Fe3–Fe3 pairs at 5.17 Å", "energy_meV_per_magnetic_atom": 19.5}, {"order": "spins opposed in all of the Fe1–Fe2 pairs at 2.60 Å, all at 4.59 Å, all of the Fe2–Fe3 pairs at 4.61 Å and none of the Fe3–Fe3 pairs at 5.17 Å", "energy_meV_per_magnetic_atom": 71}]}, "ground_state": {"method": "r²SCAN", "program": "dft", "energy_above_hull_meV_per_atom": 0}, "notes_on_the_results": {"notes": ["By their coarse meshes of k-points, the list's energies can be several meV off.", "The polarisation is averaged over about 0.1 eV, and is negative since it favours the minority spin.", "This is the lowest state found from 23 collinear starts. The list's distances and energies, per Fe, are from rougher runs with fewer k-points, on the structure relaxed from parallel spins. With the two compared states relaxed and with the full k-points, the best other state lies 13.7 meV per Fe higher. The list leaves out further states, from +20 up.", "The ground state leaves out spin–orbit coupling, which is strong on Ru, and can change or remove the moments, and with them the order and any gap."]}}